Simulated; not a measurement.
{"formula": "Sc4SiC2Bi", "space_group": "P-6m2", "property": "optical response and colour of a metal", "method": {"name": "r²SCAN", "program": "dft", "known_error": "In our tests on 21 metals, its reflectance near 633 nm missed the measured one by 4 percentage points in the median, but by 19 to 28 in copper, TiN and AuAl₂, and in an earlier test by 38 in VN."}, "notes": ["The spectrum is that of independent particles, without local fields or spin–orbit coupling. The free electrons' damping isn't calculated, but taken as 0.1 eV. The transitions between bands are smeared by 0.1 eV, and their lifetimes, which would smooth peaks and dips, are left out.", "A reflectance is a flat surface's at normal incidence, and the colour is that of its mirror reflection in daylight. They and ε are means over polarisations. The film is free-standing and has that mean ε, and the sunlight is AM1.5G. The sphere is far smaller than the wavelength, and a value for a range is a mean over photon energy.", "The lowest plasmon is taken as the first energy at which ε₁ rises through zero with an ε₂ under 2, or under 5 if that zero is sharp. The strongest peak of energy loss can lie far higher. Over 8 eV ε₁ often grazes zero, so the plasmon can be many eV wide, and another zero could have counted. Its energy hasn't been tested against measurement."], "structure": {"cell": {"a": 3.39, "c": 14.165}, "sites": [["Sc", "2g", 0, 0, 0.32], ["Sc", "2h", "1/3", "2/3", 0.1491], ["Si", "1a", 0, 0, 0], ["C", "2i", "2/3", "1/3", 0.2408], ["Bi", "1d", "1/3", "2/3", 0.5]], "relaxed_in": "r²SCAN", "starting_structure": "a calculated one from the Open Quantum Materials Database"}, "values": {"unscreened_plasma_energy_of_free_electrons_eV": 4.69, "least_unscreened_plasma_energy_over_polarisations_eV": 1.21, "polarisation_of_plasmon_and_onset": "across c", "lowest_plasmon_eV": 14.07, "interband_onset_eV": null, "reflectance_percent": {"450 nm": 46, "550 nm": 50, "633 nm": 53, "650 nm": 54}, "permittivity_at_633_nm": {"ε1": 0.21, "ε2": 15}, "interband_ε2": {"0.5 eV": 9.5, "0.75 eV": 9.1, "1 eV": 8.3, "1.25 eV": 17, "1.5 eV": 24, "2 eV": 15, "3 eV": 10, "5 eV": 8.4}, "colour_CIELAB": {"L*": 77, "a*": 0, "b*": 4, "C*": 4}, "sunlight_absorbed_by_an_opaque_piece_percent": 47, "daylight_through_a_10_nm_film_percent": 32, "width_of_hyperbolic_range_eV": 0.52, "absorption_of_a_small_sphere_in_water_um2_per_um3": {"400 to 700 nm": 18, "700 to 1350 nm": 5.1}, "mean_interband_ε2_from_800_to_2500_nm": 13}, "ground_state": {"method": "r²SCAN", "program": "dft", "energy_above_hull_meV_per_atom": 47, "magnetic_order": "none"}, "notes_on_the_results": {"notes": ["The free electrons' plasma energy is 4.69 eV (5.7 across c and 1.2 along c). The plasmon is given for light polarised across c, where the crystal conducts best. That polarisation's ε₁ first rises through zero at 1.10 eV, but with an ε₂ of 15 that is too damped to count as a plasmon. The lowest zero that is sharp, or has little loss, is the plasmon at 14.07 eV.", "Up to 8 eV, the mean ε₂ of the transitions between bands has local peaks of 24 at 1.5 eV and 12 at 3.9 eV. For light polarised across c, the ε₂ of the transitions between bands is already over 1 at 0.3 eV, the lowest energy that is looked at, so no onset is given. A clear window, in which it stays under 1 just above the plasmon, is looked for only where the plasmon lies under 5 eV.", "At 633 nm, by axis, ε is −6.3 + 17i across c and 13 + 12i along c. Depending on the polarisation, it reflects 59% across c and 41% along c, a contrast of 19 points by the unrounded values.", "The absorption of a small sphere of it in water has no strong, clear peak between 0.5 and 5 eV, but rises to 60 μm² per μm³ by 5 eV. The sphere's plasmon needs ε₁ near −3.5 and a small ε₂.", "From 0.44 eV to 0.96 eV the crystal is hyperbolic: ε₁ is negative for one polarisation and positive for another, and in both larger in size than ε₂. The loss matters least at 0.67 eV, where ε is −49 + 19i across c and 14 + 5.5i along c. Its lower end is set by the positive ε₁, and just beyond it ε is 4.7 + 5.8i along c. Its upper end is set by the negative ε₁, and just beyond it ε is −13 + 13i across c."]}, "run_times": {"this_property": ["r²SCAN single point with independent-particle optics (8 atoms, 507 k-points, 99 bands, k·p interpolation between the k-points): 69 s on 4 vCPUs (AMD EPYC)."]}}